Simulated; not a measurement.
{"material": "HfO2 with Al on 6.25% of the cation sites and compensating vacancies on 1.56% of the O sites, as a (001) film at 0% biaxial strain", "wanted": "its permittivity, stiffness and piezoelectric constants", "series": ["Fluorite oxides with 2 Al on cation sites and 1 anion vacancy, in a cell of 32 formula units, as a (001) film at 0% strain: the host changes", "HfO2 with 2 X on cation sites and 1 anion vacancy, in a cell of 32 formula units, as a (001) film at 0% strain: the element X changes", "HfO2 with 2n Al on cation sites and n anion vacancies, in a cell of 32 formula units, as a (001) film at 0% strain: the number n changes", "HfO2 with 2 Al on cation sites and 1 anion vacancy, in a cell of 32 formula units, as a (001) film: the strain changes"], "method": "Plane-wave PAW DFT in our DFT code, at 0 K, in a neutral periodic cell of 32 formula units, Hf30Al2O63, with a smooth cutoff centred at 570 eV (510 in HSE06). Structures were searched with the learned potential PET-MAD, and relaxed on the forces of r²SCAN+rVV10. The cations are in one fixed quasi-random arrangement. Vacancies and guest anions are on the lowest sites that a search of each stress-free phase found. The search for the tetragonal phase leans against forms in which Hf and Zr lose their eighth bond, so such a form can lie lower. The film is a bulk cell with no surfaces, whose plane is held at this strain from the same composition's stress-free polar phase (positive is tensile). It can stretch and shear out of that plane. The other phases are clamped to that plane, each in the lowest of the orientations that fit it best. One that wasn't found may last in an orientation that fits less well. Values in r²SCAN, PBEsol and LDA are each relaxed again in that functional, on its own lattice. Gaps are between the last filled and the first empty level on four k-points that include Γ, after a search for lower electronic states, and HSE06's are on the r²SCAN+rVV10 structures. Optical permittivities and Born charges are by perturbation theory, on k-points that our DFT code refines. The ions' harmonic response, the stiffness and the Berry phases are by finite differences on the k-point (¼, ¼, ¼).", "definitions": "Permittivities are relative and at fixed strain, stiffnesses are at fixed field, and piezoelectric constants are the proper ones. All are those of one domain, with no part from moving walls, hopping defects or a change of phase. Axes 1, 2 and 3 are x, y and z, which lie along or near each cell's a, b and c. In the polar phase a is the long axis, and c points along the polarisation as counted from the fluorite structure. The tetragonal phase has a cell like the fluorite's, and its fourfold axis is that of its largest shift, which is usually a. d33f is along the normal of the film, with the plane across it clamped. A mean is a third of the trace. Stiffnesses are the slopes of the stress in the strained state, and C13 is that of σ3. The effective polar frequency is that at which one vibration with all the Born charges' strength would give the ions' part of the permittivity. The shifts are means along axis 3, for a field or a strain along it, and linearity is tested only there. Coordinations are Hoppe's effective ones.", "known_errors": ["Mean errors of r²SCAN+rVV10 against measurements at room temperature, with marks that were set beforehand: monoclinic and polar fluorites' static permittivity, 17% on 4 values (mark 25%); bulk yttria-stabilised zirconia's static permittivity, 21% on 4 values (mark 20%) and 44% on 1 change with doping, which misses; doped tetragonal and cubic films' static permittivity, 41% on 6 values (mark 25%), which misses; yttria-stabilised zirconia's optical permittivity, 9% on 1 value (mark 10%).", "For HfO2 and its alloys alone, the sizes were off by these amounts: static permittivity −31 to +145% (8 values).", "For ZrO2 and its alloys alone, the sizes were off by these amounts: static permittivity −11 to +27% (6 values); optical permittivity +9% (1 value).", "Laboratories differ by up to about half on these permittivities. Stiffnesses, piezoelectric constants, strained films and uncompensated vacancies weren't checked against measurements.", "Against denser k-meshes, in one or two doped cells, the semilocal permittivities, stiffnesses and e33 moved by 0.2% at most, and the shears' e by under 2%, but the one k-point splits tetragonal HfO2's two equal principal values by up to 6%.", "In 16 polar cells VASP, along our DFT code's patterns of shifts, differed on average by 2.9% in the ions' part of ε33, 3.7% in e33 and 0.6% in C33.", "In 3 doped hafnias, the standard deviation between two or three quasi-random arrangements was 0 to 2% in the monoclinic phase's mean static permittivity, 1 to 5% in the polar one's, 18 to 39% in the tetragonal one's and 7 to 43% in e33.", "In 5 doped zirconias, the standard deviation between two or three quasi-random arrangements was 0 to 1% in the monoclinic phase's mean static permittivity, 1 to 10% in the polar one's, 2 to 7% in the tetragonal one's and 3 to 32% in e33."], "doubts": ["Some of these results are doubtful; see the notes after them."], "phases": {"polar orthorhombic (Pca2₁)": {"mean_static_permittivity": {"r²SCAN+rVV10": 23.0, "r²SCAN": 23.2, "PBEsol": 24.3, "LDA": 23.0}, "static_permittivity_normal_to_the_film": {"r²SCAN+rVV10": 26.5, "r²SCAN": 25.9, "PBEsol": 27.5, "LDA": 25.6}, "static_permittivity_11_22_33": {"r²SCAN+rVV10": [19.1, 23.3, 26.5], "r²SCAN": [19.3, 24.4, 25.9], "PBEsol": [20.5, 24.9, 27.5], "LDA": [19.6, 23.7, 25.6]}, "mean_optical_permittivity": {"r²SCAN+rVV10": 4.63, "r²SCAN": 4.6, "PBEsol": 5.03, "LDA": 5.05}, "e33_C_per_m2": {"r²SCAN+rVV10": -1.43, "r²SCAN": -1.19, "PBEsol": -1.42, "LDA": -1.25}, "e31_C_per_m2": {"r²SCAN+rVV10": -1.94, "r²SCAN": -1.98, "PBEsol": -1.97, "LDA": -1.12}, "e32_C_per_m2": {"r²SCAN+rVV10": -1.61, "r²SCAN": -1.47, "PBEsol": -1.59, "LDA": -1.38}, "e15_C_per_m2": {"r²SCAN+rVV10": -0.37, "r²SCAN": -0.35, "PBEsol": -0.41, "LDA": -0.17}, "e24_C_per_m2": {"r²SCAN+rVV10": 0.85, "r²SCAN": 0.86, "PBEsol": 0.85, "LDA": 0.93}, "d33f_pm_per_V": {"r²SCAN+rVV10": -3.88, "r²SCAN": -3.02, "PBEsol": -4.12, "LDA": -3.08}, "C11_C22_C33_GPa": {"r²SCAN+rVV10": [339, 399, 408], "r²SCAN": [323, 396, 409], "PBEsol": [328, 379, 389], "LDA": [374, 405, 412]}, "C23_C13_C12_GPa": {"r²SCAN+rVV10": [133, 99, 131], "r²SCAN": [133, 95, 123], "PBEsol": [129, 98, 127], "LDA": [142, 122, 153]}, "C44_C55_C66_GPa": {"r²SCAN+rVV10": [75, 63, 107], "r²SCAN": [77, 62, 102], "PBEsol": [70, 59, 102], "LDA": [75, 73, 114]}, "gap_eV": {"r²SCAN+rVV10": 4.26, "r²SCAN": 4.3, "PBEsol": 3.78, "LDA": 3.76, "HSE06": 5.4}, "lattice_constants_A": {"r²SCAN+rVV10": [5.223, 4.998, 5.033], "r²SCAN": [5.244, 5.01, 5.047], "PBEsol": [5.219, 4.998, 5.032], "LDA": [5.167, 4.959, 4.987]}, "what_explains_them_in_r²SCAN+rVV10": {"angles_deg": [90.4, 90.2, 90.0], "volume_per_cation_site_A3": 32.85, "density_g_per_cm3": 10.137, "by_element": {"Al": {"coordination": 5.0, "bond_A": 1.904, "bader_charge_e": 2.59, "mean_born_charge_e": 3.35, "shift_against_O_pm_per_MV_per_cm": 1.13, "shift_against_O_pm_per_percent_of_strain": -2.07}, "Hf": {"coordination": 6.6, "bond_A": 2.123, "bader_charge_e": 2.73, "mean_born_charge_e": 5.15, "shift_against_O_pm_per_MV_per_cm": 0.91, "shift_against_O_pm_per_percent_of_strain": -0.95}, "O": {"coordination": 3.3, "bond_A": 2.107, "bader_charge_e": -1.38, "mean_born_charge_e": -2.56}}, "mean_stress_in_the_plane_GPa": 0.1, "anions'_mean_polar_shift_A": 0.242, "vacancies'_and_guest_anions'_sites": [{"what": "anion vacancy", "bonded_sites": ["Al", "Hf", "Hf"], "nearest_dopant_A": 2.1}], "effective_polar_frequency_per_cm": 290, "ions'_part_of_the_permittivity_33": {"linear": 21.9, "between fields of ±1 MV/cm": 22.0}, "with_the_ions_clamped": {"e33_C_per_m2": 0.55, "C33_GPa": 461}, "ions'_part_of_e33_C_per_m2": {"linear": -1.98, "between strains of ±0.5%": -1.98}}}, "tetragonal (P4₂/nmc)": {"orientation": "It has its fourfold axis in the film's plane.", "mean_static_permittivity": {"r²SCAN+rVV10": 27.8, "r²SCAN": 28.7, "PBEsol": 29.8, "LDA": 28.1}, "static_permittivity_normal_to_the_film": {"r²SCAN+rVV10": 32.5, "r²SCAN": 34.1, "PBEsol": 35.1, "LDA": 32.2}, "static_permittivity's_principal_values": {"r²SCAN+rVV10": [20.0, 30.3, 33.1], "r²SCAN": [20.2, 31.3, 34.5], "PBEsol": [21.4, 32.3, 35.7], "LDA": [20.6, 30.5, 33.2]}, "mean_optical_permittivity": {"r²SCAN+rVV10": 4.61, "r²SCAN": 4.59, "PBEsol": 5.0, "LDA": 5.03}, "gap_eV": {"r²SCAN+rVV10": 4.72, "r²SCAN": 4.76, "PBEsol": 4.17, "LDA": 4.14, "HSE06": 5.88}, "lattice_constants_A": {"r²SCAN+rVV10": [5.223, 4.998, 5.053], "r²SCAN": [5.244, 5.01, 5.064], "PBEsol": [5.219, 4.998, 5.051], "LDA": [5.167, 4.959, 5.008]}, "share_of_Hf_and_Zr_with_eight_bonds_of_those_that_vacancies_allow": {"r²SCAN+rVV10": 0.46, "r²SCAN": 0.46, "PBEsol": 0.46, "LDA": 0.46}, "what_explains_them_in_r²SCAN+rVV10": {"angles_deg": [89.9, 89.2, 90.0], "volume_per_cation_site_A3": 32.97, "density_g_per_cm3": 10.099, "by_element": {"Al": {"coordination": 4.0, "bond_A": 1.792, "bader_charge_e": 2.58, "mean_born_charge_e": 3.08, "shift_against_O_pm_per_MV_per_cm": 0.83}, "Hf": {"coordination": 6.5, "bond_A": 2.124, "bader_charge_e": 2.73, "mean_born_charge_e": 5.17, "shift_against_O_pm_per_MV_per_cm": 1.15}, "O": {"coordination": 3.1, "bond_A": 2.096, "bader_charge_e": -1.38, "mean_born_charge_e": -2.56}}, "mean_stress_in_the_plane_GPa": -0.2, "anions'_mean_tetragonal_shift_along_a_b_c_A": [0.31, 0.02, 0.03], "vacancies'_and_guest_anions'_sites": [{"what": "anion vacancy", "bonded_sites": ["Al", "Hf", "Hf", "Hf"], "nearest_dopant_A": 2.1}], "effective_polar_frequency_per_cm": 257, "ions'_part_of_the_permittivity_33": {"linear": 27.8, "between fields of ±1 MV/cm": 27.8}}}, "monoclinic (P2₁/c)": {"orientation": "It has its long axis (when stress-free) along the film's normal and its twofold axis in the film's plane.", "mean_static_permittivity": {"r²SCAN+rVV10": 17.1, "r²SCAN": 17.4, "PBEsol": 18.0, "LDA": 17.3}, "static_permittivity_normal_to_the_film": {"r²SCAN+rVV10": 14.6, "r²SCAN": 14.9, "PBEsol": 15.3, "LDA": 14.7}, "static_permittivity's_principal_values": {"r²SCAN+rVV10": [14.3, 18.2, 18.8], "r²SCAN": [14.6, 18.4, 19.2], "PBEsol": [15.0, 19.2, 19.7], "LDA": [14.4, 18.4, 19.0]}, "mean_optical_permittivity": {"r²SCAN+rVV10": 4.5, "r²SCAN": 4.47, "PBEsol": 4.87, "LDA": 4.9}, "gap_eV": {"r²SCAN+rVV10": 4.57, "r²SCAN": 4.59, "PBEsol": 3.98, "LDA": 3.94, "HSE06": 5.71}, "lattice_constants_A": {"r²SCAN+rVV10": [5.223, 4.998, 5.241], "r²SCAN": [5.244, 5.01, 5.268], "PBEsol": [5.219, 4.998, 5.251], "LDA": [5.167, 4.959, 5.2]}, "what_explains_them_in_r²SCAN+rVV10": {"angles_deg": [98.7, 90.5, 90.0], "volume_per_cation_site_A3": 33.81, "density_g_per_cm3": 9.847, "by_element": {"Al": {"coordination": 5.2, "bond_A": 1.927, "bader_charge_e": 2.59, "mean_born_charge_e": 3.32, "shift_against_O_pm_per_MV_per_cm": 0.66}, "Hf": {"coordination": 6.6, "bond_A": 2.118, "bader_charge_e": 2.72, "mean_born_charge_e": 5.08, "shift_against_O_pm_per_MV_per_cm": 0.4}, "O": {"coordination": 3.3, "bond_A": 2.106, "bader_charge_e": -1.38, "mean_born_charge_e": -2.52}}, "mean_stress_in_the_plane_GPa": 0.0, "vacancies'_and_guest_anions'_sites": [{"what": "anion vacancy", "bonded_sites": ["Al", "Hf", "Hf"], "nearest_dopant_A": 2.0}], "effective_polar_frequency_per_cm": 345, "ions'_part_of_the_permittivity_33": {"linear": 10.3, "between fields of ±1 MV/cm": 10.3}}}}, "r²SCAN+rVV10_structure_of_the_polar_phase": {"cell_A": [[10.445, 0.0, 0.0], [0.0, 9.997, 0.0], [-0.036, -0.078, 10.066]], "fractional_positions": {"Al": "0.0001 0.9958 0.9920; 0.7825 0.5048 0.7305", "Hf": "0.9851 0.9929 0.5003; 0.0137 0.7616 0.7544; 0.0163 0.7659 0.2411; 0.9761 0.4921 0.9939; 0.9872 0.4954 0.4982; 0.0039 0.2541 0.7514; 0.0166 0.2544 0.2495; 0.7669 0.9897 0.7564; 0.7612 0.9872 0.2573; 0.7335 0.7465 0.9848; 0.7345 0.7578 0.5020; 0.7684 0.4908 0.2541; 0.7255 0.2742 0.9858; 0.7380 0.2661 0.5113; 0.4897 0.9892 0.0023; 0.4849 0.9916 0.5038; 0.5151 0.7505 0.7487; 0.5185 0.7537 0.2493; 0.4746 0.4892 0.0051; 0.4857 0.4910 0.5050; 0.5104 0.2575 0.7494; 0.5225 0.2579 0.2564; 0.2654 0.9905 0.7551; 0.2699 0.9913 0.2515; 0.2355 0.7577 0.0009; 0.2327 0.7593 0.5007; 0.2595 0.4919 0.7506; 0.2645 0.4884 0.2540; 0.2272 0.2524 0.0012; 0.2344 0.2587 0.5033", "O": "0.8650 0.8517 0.8720; 0.8843 0.8597 0.6229; 0.8641 0.8530 0.3703; 0.8993 0.9111 0.1175; 0.9286 0.5930 0.8160; 0.8173 0.5923 0.5697; 0.9359 0.5925 0.3173; 0.8175 0.5941 0.0791; 0.8446 0.3757 0.8628; 0.8873 0.3656 0.6248; 0.8686 0.3562 0.3746; 0.8787 0.3422 0.1166; 0.9174 0.1026 0.8653; 0.8271 0.1025 0.5935; 0.9273 0.0939 0.3273; 0.6144 0.8863 0.8732; 0.6352 0.8977 0.6256; 0.6170 0.8948 0.3745; 0.6470 0.8829 0.1229; 0.6831 0.6422 0.8124; 0.5643 0.6649 0.5655; 0.6833 0.6571 0.3230; 0.5641 0.6570 0.0666; 0.5920 0.3771 0.8895; 0.6422 0.4028 0.6414; 0.6195 0.3945 0.3831; 0.6310 0.3966 0.1302; 0.6748 0.1528 0.8256; 0.5698 0.1639 0.5718; 0.6875 0.1588 0.3322; 0.6012 0.1403 0.0876; 0.3656 0.8546 0.8771; 0.3836 0.8554 0.6275; 0.3676 0.8546 0.3765; 0.3941 0.8569 0.1257; 0.4281 0.5884 0.8230; 0.3162 0.5904 0.5708; 0.4339 0.5867 0.3203; 0.3099 0.5880 0.0756; 0.3499 0.3567 0.8766; 0.3832 0.3579 0.6275; 0.3693 0.3534 0.3791; 0.3834 0.3484 0.1283; 0.4306 0.0919 0.8290; 0.3204 0.0925 0.5770; 0.4369 0.0903 0.3242; 0.3254 0.0916 0.0731; 0.1108 0.9017 0.8847; 0.1337 0.8968 0.6287; 0.1152 0.8962 0.3768; 0.1494 0.8838 0.1317; 0.1799 0.6623 0.8214; 0.0672 0.6628 0.5725; 0.1803 0.6600 0.3201; 0.0590 0.6634 0.0633; 0.1021 0.3887 0.8739; 0.1326 0.3938 0.6253; 0.1185 0.3932 0.3753; 0.1297 0.3911 0.1241; 0.1744 0.1568 0.8213; 0.0679 0.1586 0.5755; 0.1831 0.1580 0.3247; 0.0656 0.1420 0.0776"}}, "notes_on_the_results": {"doubts": ["In every method the tetragonal cell has distorted with the cell's own period, and only 46% of the Hf and Zr that could have eight bonds keep them. That can halve its permittivity."]}, "run_times": ["one phase's search with PET-MAD, and its r²SCAN+rVV10 relaxations in our DFT code, 6 runs (95 atoms): 929 to 3,244 s each on 4 vCPUs (AMD EPYC).", "one phase's r²SCAN+rVV10 relaxations in our DFT code as a clamped film, with starts and steps from PET-MAD, 3 runs (95 atoms): 124 to 279 s each on 8 vCPUs (AMD EPYC).", "r²SCAN+rVV10 relaxations and responses to fields and strains, for 3 phases, in our DFT code (95 atoms): 3,232 s on 16 vCPUs (AMD EPYC).", "the phases relaxed again in r²SCAN, in our DFT code, with steps from PET-MAD (95 atoms): 178 s on 8 vCPUs (AMD EPYC).", "r²SCAN relaxations and responses to fields and strains, for 3 phases, in our DFT code (95 atoms): 1,692 s on 16 vCPUs (AMD EPYC).", "the phases relaxed again in PBEsol, in our DFT code, with steps from PET-MAD (95 atoms): 121 s on 8 vCPUs (AMD EPYC).", "PBEsol relaxations and responses to fields and strains, for 3 phases, in our DFT code (95 atoms): 1,010 s on 16 vCPUs (AMD EPYC).", "the phases relaxed again in LDA, in our DFT code, with steps from PET-MAD (95 atoms): 180 s on 8 vCPUs (AMD EPYC).", "LDA relaxations and responses to fields and strains, for 3 phases, in our DFT code (95 atoms): 972 s on 16 vCPUs (AMD EPYC).", "HSE06 single points in our DFT code, with a search for lower electronic states (95 atoms): 29 s on one H100."]}